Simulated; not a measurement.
{"formula": "BaCu2ZrS4", "space_group": "I222", "property": "Pockels effect", "method": {"name": "r²SCAN perturbation theory for χ⁽²⁾, the Raman tensors, the Born charges and the vibrations at Γ, in a clamped cell at 0 K and at low optical frequency", "program": "The DFT code, with our own scripts for combining those by Veithen, Gonze and Ghosez's formula", "known_error": "The error of these figures isn't known, since our tests against measurement counted no such run."}, "notes": ["Copper's filled 3d levels lie too high in r²SCAN, which often makes the gap far too narrow, so the electrons' response may be several times too large.", "The remaining notes are on the crystal's structure and ground state.", "r²SCAN puts Cu's and Ag's filled d levels too high, so such a compound's gap is typically 0.6 to 1.1 eV too narrow, and can close."], "caution": "Some of these results are doubtful; see the notes after them.", "structure": {"cell": {"a": 6.176, "b": 7.505, "c": 8.335}, "sites": [["Ba", "2a", 0, 0, 0], ["Cu", "4j", 0, 0.5, 0.1497], ["Zr", "2c", 0, 0, 0.5], ["S", "8k", 0.2252, 0.1794, 0.3236]], "relaxed_in": "r²SCAN", "starting_structure": "a calculated one from the Alexandria database"}, "values": {"largest_r_pm_per_V": null, "largest_n3r_pm_per_V": null, "largest_n3r_over_the_permittivity_along_the_field_pm_per_V": null}, "ground_state": {"method": "r²SCAN", "program": "dft", "energy_above_hull_meV_per_atom": 93, "magnetic_order": "none"}, "notes_on_the_results": {"notes": ["This run failed a check, so its figures are only in these notes, as calculated, and aren't given as values. The polar vibrations' springs are so weak, above all that of the one at 29 cm⁻¹, that an error of 0.06 eV/Å² in the force constants could change the result by more than a quarter. That vibration's kinetic energy is 90% Cu.", "The electrons' response keeps r²SCAN's own gap, which is about 1.5 eV on its k-mesh, though a mesh can miss the band edges. The cell is clamped, as above its acoustic resonances, so the part that a piezoelectric strain adds is left out.", "r in pm/V, with its electrons' and its ions' parts in brackets, and x, y and z along a, b and c: r₄₁ = +22.1 (+1.86, +20.2), r₅₂ = +6.91 (+1.63, +5.29), r₆₃ = +2.93 (+1.71, +1.22), and symmetry gives the rest.", "The largest coefficient for any polarisation of the light and direction of the field is 22.1 pm/V, for light polarised at θ = 45° from z and φ = 90° from x, and a field along a. The clamped permittivity along that field is 13.8.", "Of that coefficient, taken as positive, the electrons give +1.86 pm/V and the ions +20.2. The ions' largest part comes from the vibration at 29 cm⁻¹ (+18.8 pm/V, with its kinetic energy 90% on Cu). An assumed error of 0.06 eV/Å² in the force constants could change the largest r by about 6.43 pm/V.", "The electrons' refractive index n at low frequency is 2.584 for light polarised along a, 2.419 along b and 2.483 along c. A field E changes the refractive index n by −n³rE/2.", "The product n³r reaches 325 pm/V, for about the same light and field as r.", "The ratio of n³r to the clamped permittivity along the field reaches 23.5 pm/V, for about the same light and field as r."]}, "run_times": {"this_property": ["r²SCAN DFPT Raman tensors and χ⁽²⁾ with their ground state (8 atoms, 4×4×4 k-mesh, 6×6×6 k-mesh for the density and further k-points of its own for the field's response): 66 s on 16 vCPUs (Intel Xeon).", "r²SCAN DFPT Γ-point phonons, permittivity and Born charges with their ground state (8 atoms, 96 k-points, further k-points of its own for the field's response): 41 s on 16 vCPUs (Intel Xeon).", "r²SCAN DFPT Γ-point phonons with their ground state (8 atoms, 320 k-points): 2.1 min on 16 vCPUs (Intel Xeon).", "Together these used 63 vCPU-minutes."]}}